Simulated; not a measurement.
{"material": "amorphous SiO₂/largely crystalline HfO₂ with an oxide layer of 50% Lu and 50% V", "family": "dipole layers between amorphous silica and largely crystalline hafnia", "design": {"dopant": "V", "codopant": "Lu", "share": 50}, "added_cations_1e14_per_cm2": {"Lu": 3.63, "V": 3.63}, "method": "Learned potentials made this structure. NEP89 quenched the two films, and PET-MAD relaxed them, and then, with every mass set to 25 u, melted the middle of the stack at 5000 K, held it at 3200 K for 4.5 ps, cooled it to 1400 K in 9 ps and then to 100 K, and relaxed it. r²SCAN at 500 eV (PAW, Γ point, dipole correction) then relaxed it for up to 12 steps, towards 0.12 eV/Å. Atoms tagged 0 stayed where the potentials put them, and those tagged 2 moved as one body. The undoped stacks' and crystalline oxides' values were calculated beforehand in the DFT code, with the same PAW files. A threshold shift is the vacuum step of a blank, which is the same stack with a layer of HfO₂, less this stack's.", "check_against_measurements": "This method missed its check: for six elements, differences between mean shifts were 0.32 V off, where 0.25 was allowed and predicting no change gives 0.44. That supports a large change's direction, and not its size. The other quantities are unchecked. No measured shift was compared for Lu. No measured shift was compared for V.", "limits": "There is no silicon channel, gate metal or fixed charge, and the layer was put at the interface by hand. The potentials have no explicit long-range electrostatics. PET-MAD's energies favour large dipoles more than r²SCAN's do, so it probably exaggerates differences between layers. The slab's free faces can set its gap. The melt's height is fixed by an assumed volume for each oxide, which the added thickness mostly repeats.", "note": "This is one small glass. Its step scatters from glass to glass by 0.6 to 1.2 V, depending on the layer, so only the mean of many is a prediction. A state's shares are as the DFT code divides it among the atoms, and another division would give other shares.", "zero_of_the_shifts": "The blank only adds HfO₂ to HfO₂, which should shift nothing, yet its vacuum step lies 0.26 ± 0.05 V from that of the stack with no layer, for an unknown cause. So the zero of these shifts is unsure by about that much, and those from the blank were mostly more negative than the measured ones. This layer's mean shift is negative from the blank and positive from the stack with no layer, so the calculation doesn't show which way it moves a threshold.", "threshold_shift_of_all_cells_V": {"mean": -0.132, "standard_error": 0.076, "cells": 128, "mean_from_the_stack_with_no_layer": 0.132}, "r2SCAN": {"vacuum_step_hafnia_less_silica_eV": -1.687, "slab_gap_eV": 1.743, "highest_filled_state_shares": {"Si": 0.02, "O": 0.9, "Hf": 0.0, "V": 0.01, "Lu": 0.07}, "lowest_empty_state_shares": {"Si": 0.01, "O": 0.23, "Hf": 0.01, "V": 0.74, "Lu": 0.0}, "threshold_shift_V": 0.06, "largest_force_left_eV_per_angstrom": 0.069, "dopants": {"Lu": {"effective_coordination_number": 6.07, "oxygen_bond_angstrom": 2.249, "share_of_its_oxygens_on_Si": 0.24, "share_of_its_oxygens_on_Hf": 0.62}, "V": {"effective_coordination_number": 3.97, "oxygen_bond_angstrom": 1.749, "share_of_its_oxygens_on_Si": 0.33, "share_of_its_oxygens_on_Hf": 0.5}}, "Si_O_Si_bridges": 42, "oxygens_on_one_Si": 12, "O_O_bonds": 0}, "structure_from_the_learned_potentials": {"cell_angstrom": [10.5, 10.5, 29.0], "elements": "Si Si O O Si O O Si O Si Si Si O O O O Si Si O O O O Si O O O O O Si O Si O O O O O Si O Si O Si O O O O O O O O O Si O Si Si Si Si O Si O O O O O Si Si O O O O O O Si O O O O O O Hf O O O O O Hf O O Hf O Hf O O Hf O O O Hf Hf O Hf Hf O O Hf O O O O Hf Hf O Hf Hf Hf O O O O Hf O O O O O O O Hf O Hf Hf O O Hf O O O O Hf Hf Hf O Hf O O V O V Lu O O V Lu O O O O O Lu V Lu O O O O O O O O", "tags": "100111101110010111010010101001011010100111000111111010001110000100111010112212212112222221111121121222211212222121211112221111112122212121211122111111111111111111111111", "positions_angstrom": [[5.352, 3.425, 13.661], [10.06, 7.42, 6.18], [2.42, 7.739, 7.318], [3.693, 7.838, 9.522], [1.334, 4.188, 19.186], [0.498, 3.344, 9.359], [6.072, 6.479, 9.071], [6.4, 3.985, 6.726], [5.758, 9.095, 10.062], [2.07, 1.477, 11.875], [6.723, 1.057, 12.516], [7.18, 6.887, 5.874], [9.618, 8.591, 7.232], [1.08, 0.794, 13.006], [2.889, 2.609, 8.242], [0.689, 9.358, 9.727], [0.231, 3.279, 10.964], [7.203, 5.277, 9.216], [6.654, 5.325, 5.784], [10.029, 4.644, 11.408], [2.307, 5.9, 5.523], [6.117, 7.909, 5.143], [5.107, 4.921, 11.052], [0.992, 3.598, 6.716], [4.13, 4.348, 9.882], [8.722, 7.001, 5.314], [0.298, 7.016, 10.607], [6.251, 1.048, 8.29], [8.091, 9.01, 7.597], [9.642, 7.848, 14.645], [3.432, 8.661, 8.169], [2.029, 0.894, 10.393], [2.816, 2.071, 18.22], [0.709, 1.144, 8.164], [6.616, 4.501, 10.539], [4.889, 4.062, 7.296], [9.54, 6.057, 10.794], [2.571, 5.163, 7.997], [4.986, 8.916, 5.768], [1.938, 8.606, 12.088], [1.512, 0.086, 9.106], [6.568, 2.618, 12.939], [0.806, 8.001, 5.276], [0.138, 6.085, 6.941], [6.625, 2.439, 6.145], [3.541, 1.201, 12.4], [6.726, 0.84, 10.909], [4.657, 4.234, 12.445], [9.807, 2.046, 11.619], [8.692, 5.844, 9.439], [5.213, 7.535, 10.01], [2.778, 10.134, 8.161], [0.621, 8.525, 11.163], [1.266, 2.675, 8.051], [3.678, 4.028, 8.362], [6.469, 0.862, 6.665], [5.04, 6.552, 11.312], [4.185, 0.823, 13.835], [5.747, 4.542, 14.791], [7.447, 4.266, 7.926], [7.717, 10.283, 6.609], [4.834, 8.659, 7.374], [3.55, 8.438, 5.081], [6.609, 10.432, 9.568], [1.484, 5.181, 6.771], [7.299, 7.582, 7.359], [1.648, 3.043, 11.748], [7.957, 9.654, 9.072], [5.623, 0.206, 13.361], [5.354, 0.035, 5.741], [3.35, 10.309, 14.75], [2.321, 7.546, 5.704], [2.693, 7.884, 20.219], [3.271, 5.16, 15.655], [3.816, 4.369, 23.867], [6.262, 7.863, 23.915], [8.1, 0.983, 20.299], [6.581, 6.111, 22.103], [7.698, 0.863, 22.383], [0.215, 9.751, 18.27], [3.86, 6.108, 21.907], [4.888, 7.288, 15.36], [1.836, 7.94, 15.607], [9.115, 9.611, 21.906], [7.699, 4.362, 22.389], [9.069, 7.864, 23.864], [3.815, 0.864, 23.858], [2.45, 7.86, 22.385], [6.256, 0.859, 23.908], [8.099, 9.692, 15.13], [5.034, 4.492, 19.713], [8.022, 4.359, 16.688], [9.406, 9.829, 19.855], [0.093, 6.822, 17.823], [9.063, 0.865, 23.859], [3.093, 7.293, 17.757], [1.369, 8.213, 18.648], [10.363, 6.111, 23.492], [7.959, 9.773, 18.483], [2.45, 4.362, 22.389], [5.115, 9.609, 23.486], [6.58, 2.613, 22.101], [1.335, 9.612, 22.105], [6.828, 4.276, 18.337], [0.165, 1.054, 19.798], [6.26, 4.358, 23.919], [7.897, 6.054, 14.32], [9.109, 2.616, 21.907], [5.112, 6.11, 23.494], [2.446, 0.863, 22.387], [3.86, 2.619, 21.908], [9.319, 6.376, 19.817], [7.701, 7.861, 22.388], [4.15, 2.5, 19.718], [1.331, 6.111, 22.098], [0.452, 3.047, 18.398], [0.146, 4.939, 15.927], [7.95, 7.951, 20.236], [9.334, 2.631, 19.85], [9.067, 4.369, 23.864], [3.863, 9.609, 21.902], [1.33, 2.612, 22.097], [5.358, 9.56, 17.857], [2.67, 9.897, 18.157], [2.518, 3.943, 20.268], [0.035, 4.725, 20.013], [1.66, 6.112, 16.437], [10.496, 7.983, 20.15], [10.362, 9.611, 23.494], [3.964, 6.194, 19.448], [1.012, 7.859, 23.914], [1.006, 0.863, 23.916], [5.112, 2.612, 23.494], [5.644, 2.637, 18.116], [1.01, 4.359, 23.915], [7.948, 4.285, 20.102], [3.819, 7.862, 23.857], [4.081, 9.709, 19.734], [10.361, 2.612, 23.492], [6.86, 8.106, 18.385], [7.141, 0.571, 16.166], [6.728, 0.885, 18.095], [6.586, 9.61, 22.095], [9.109, 6.113, 21.906], [1.407, 1.009, 18.283], [5.345, 0.778, 19.784], [9.792, 1.288, 13.286], [9.699, 3.064, 16.405], [2.848, 0.79, 20.332], [4.461, 2.318, 14.466], [4.87, 5.685, 15.79], [1.028, 9.16, 13.903], [5.405, 5.688, 17.487], [9.914, 0.021, 14.708], [9.977, 8.971, 12.245], [8.297, 2.347, 18.144], [8.453, 6.69, 11.812], [8.852, 6.316, 16.255], [8.425, 7.347, 13.432], [3.739, 8.917, 16.319], [7.888, 6.279, 18.356], [7.648, 8.18, 16.476], [8.109, 0.56, 13.203], [7.26, 8.561, 13.667], [2.181, 5.169, 18.246], [5.224, 7.709, 19.625], [0.776, 1.224, 16.803], [9.701, 2.6, 14.263]]}, "structure_after_r2SCAN": {"cell_angstrom": [10.5, 10.5, 29.0], "elements": "Si Si O O Si O O Si O Si Si Si O O O O Si Si O O O O Si O O O O O Si O Si O O O O O Si O Si O Si O O O O O O O O O Si O Si Si Si Si O Si O O O O O Si Si O O O O O O Si O O O O O O Hf O O O O O Hf O O Hf O Hf O O Hf O O O Hf Hf O Hf Hf O O Hf O O O O Hf Hf O Hf Hf Hf O O O O Hf O O O O O O O Hf O Hf Hf O O Hf O O O O Hf Hf Hf O Hf O O V O V Lu O O V Lu O O O O O Lu V Lu O O O O O O O O", "tags": "100111101110010111010010101001011010100111000111111010001110000100111010112212212112222221111121121222211212222121211112221111112122212121211122111111111111111111111111", "positions_angstrom": [[5.71, 3.6, 13.572], [10.06, 7.42, 6.18], [2.42, 7.739, 7.318], [3.718, 7.86, 9.525], [1.929, 4.509, 18.993], [0.506, 3.415, 9.301], [6.107, 6.525, 9.066], [6.4, 3.985, 6.726], [5.776, 9.156, 10.071], [2.284, 1.684, 11.76], [6.994, 1.19, 12.44], [7.18, 6.887, 5.874], [9.618, 8.591, 7.232], [1.304, 0.948, 12.859], [2.889, 2.609, 8.242], [0.763, 9.458, 9.82], [0.308, 3.407, 10.903], [7.262, 5.334, 9.174], [6.654, 5.325, 5.784], [10.066, 4.755, 11.335], [2.307, 5.9, 5.523], [6.117, 7.909, 5.143], [5.187, 4.983, 11.001], [0.992, 3.598, 6.716], [4.188, 4.372, 9.865], [8.722, 7.001, 5.314], [0.491, 7.019, 10.488], [6.251, 1.048, 8.29], [8.091, 9.01, 7.597], [10.027, 8.32, 14.678], [3.432, 8.661, 8.169], [2.229, 0.995, 10.328], [3.407, 2.405, 18.004], [0.709, 1.144, 8.164], [6.708, 4.581, 10.514], [4.889, 4.062, 7.296], [9.64, 6.154, 10.639], [2.571, 5.163, 7.997], [4.986, 8.916, 5.768], [2.161, 8.648, 12.058], [1.575, 0.15, 9.122], [6.885, 2.764, 12.82], [0.806, 8.001, 5.276], [0.138, 6.085, 6.941], [6.625, 2.439, 6.145], [3.758, 1.514, 12.336], [6.916, 0.897, 10.855], [4.833, 4.298, 12.416], [9.96, 2.13, 11.515], [8.776, 5.887, 9.305], [5.249, 7.589, 10.005], [2.778, 10.134, 8.161], [0.864, 8.478, 11.134], [1.266, 2.675, 8.051], [3.678, 4.028, 8.362], [6.469, 0.862, 6.665], [5.086, 6.605, 11.3], [4.446, 1.084, 13.737], [6.279, 4.784, 14.552], [7.447, 4.266, 7.926], [7.717, 10.283, 6.609], [4.834, 8.659, 7.374], [3.55, 8.438, 5.081], [6.66, 10.462, 9.558], [1.484, 5.181, 6.771], [7.299, 7.582, 7.359], [1.773, 3.219, 11.614], [7.986, 9.649, 9.07], [5.852, 0.386, 13.275], [5.354, 0.035, 5.741], [3.593, 10.56, 14.627], [2.321, 7.546, 5.704], [3.295, 8.222, 19.995], [3.838, 5.412, 15.458], [4.471, 4.696, 23.644], [6.917, 8.19, 23.692], [8.735, 1.292, 20.073], [7.236, 6.438, 21.88], [8.353, 1.19, 22.16], [0.774, 10.028, 18.008], [4.516, 6.435, 21.684], [5.398, 7.553, 15.086], [2.328, 8.218, 15.526], [9.77, 9.938, 21.683], [8.354, 4.69, 22.166], [9.724, 8.191, 23.641], [4.47, 1.191, 23.635], [3.105, 8.188, 22.162], [6.912, 1.186, 23.685], [8.498, 9.872, 15.002], [5.644, 4.826, 19.5], [8.576, 4.685, 16.475], [10.003, 10.126, 19.608], [0.656, 7.076, 17.668], [9.718, 1.192, 23.636], [3.702, 7.606, 17.557], [1.948, 8.516, 18.406], [11.018, 6.438, 23.269], [8.546, 10.063, 18.236], [3.105, 4.69, 22.166], [5.77, 9.936, 23.263], [7.235, 2.94, 21.878], [1.99, 9.939, 21.882], [7.42, 4.6, 18.124], [0.794, 1.363, 19.532], [6.916, 4.685, 23.695], [8.751, 6.261, 14.055], [9.764, 2.944, 21.684], [5.767, 6.437, 23.271], [3.102, 1.19, 22.164], [4.515, 2.946, 21.685], [9.96, 6.693, 19.586], [8.356, 8.188, 22.165], [4.762, 2.823, 19.487], [1.986, 6.438, 21.875], [1.017, 3.423, 18.174], [0.711, 5.246, 15.718], [8.601, 8.291, 20.024], [9.943, 2.947, 19.617], [9.722, 4.696, 23.641], [4.518, 9.936, 21.679], [1.985, 2.939, 21.874], [5.887, 9.836, 17.705], [3.239, 10.216, 17.932], [3.14, 4.253, 20.047], [0.671, 5.05, 19.868], [2.24, 6.348, 16.247], [11.127, 8.308, 19.941], [11.017, 9.938, 23.271], [4.55, 6.507, 19.259], [1.667, 8.186, 23.691], [1.661, 1.19, 23.693], [5.767, 2.939, 23.27], [6.238, 2.958, 17.92], [1.665, 4.686, 23.692], [8.575, 4.577, 19.878], [4.474, 8.189, 23.634], [4.666, 10.026, 19.518], [11.016, 2.939, 23.268], [7.416, 8.397, 18.233], [7.556, 0.81, 15.997], [7.313, 1.197, 17.912], [7.241, 9.937, 21.872], [9.764, 6.44, 21.683], [2.024, 1.305, 18.048], [5.95, 1.095, 19.58], [10.054, 1.525, 13.233], [10.246, 3.387, 16.194], [3.467, 1.112, 20.106], [4.833, 2.522, 14.433], [5.433, 5.964, 15.556], [1.39, 9.392, 13.903], [5.979, 5.978, 17.236], [10.266, 0.372, 14.641], [10.216, 8.818, 12.273], [8.893, 2.638, 17.909], [8.589, 6.961, 11.57], [9.414, 6.656, 16.064], [8.917, 7.66, 13.16], [4.316, 9.186, 16.131], [8.464, 6.582, 18.191], [7.964, 8.363, 16.3], [8.396, 0.697, 13.12], [7.655, 8.704, 13.557], [2.778, 5.491, 18.058], [5.821, 7.987, 19.47], [1.363, 1.572, 16.591], [10.021, 2.925, 14.077]]}, "run_times": ["melt and quench of 2 cells with the learned potential PET-MAD, 64 runs (168 atoms): 2,407 to 5,410 s each on 4 vCPUs (AMD EPYC, Intel Xeon).", "r²SCAN relaxation, 128 runs (168 atoms): 108 to 1,601 s each on 16 vCPUs (AMD EPYC, Intel Xeon).", "HSE06 single point, 4 runs (168 atoms): 664 to 1,218 s each on 16 vCPUs (AMD EPYC, Intel Xeon)."]}